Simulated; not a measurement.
{"series": "Knocking Si, kicked without its ligands, off Si(100)-(2×1), with one H on each dimer atom, along the normal, after a modification (added HCl)", "what_changes": "the coverage, and with it the site", "about": "These values are gathered from the members' own records, and the series may have further members that aren't given here. A pair of members is compared in the methods that have both. The methods disagree on it if two put it in opposite orders, each by more than any stated margin, and it's otherwise too close to tell if one is within that margin. Signs are counted likewise. A percentage is null where the mean size is within the margin. Agreement between methods doesn't show that they're right.", "quantities": [{"quantity": "the frozen removal energy, in eV", "methods_and_checks": ["In VASP, on few k-points. The energy to take the kicked atoms far away with every atom frozen, theirs and the slab's, as single points on the r²SCAN structure. The slab and the free atoms are each neutral, and each the lowest that a few starting spins led to. The other methods start from r²SCAN's electronic states, and only rVV10 has long-range dispersion. Nothing relaxes, so it's more than a desorption energy. It can't be measured."], "members": [{"member": "3 in the cell, or 2.5 per nm²: Si from atom 72, with 4 bonds to Cl, H and Si", "note": "Its own record lists doubts.", "r²SCAN": 12.08, "r²SCAN+rVV10": 12.19, "PBEsol": 12.16, "RPBE": 11.2, "HSE06": 12.29}, {"member": "6 in the cell, or 5.1 per nm²: Si from atom 79, with 4 bonds to Cl and Si", "note": "Its own record lists doubts.", "r²SCAN": 12.54, "r²SCAN+rVV10": 12.66, "PBEsol": 12.6, "RPBE": 11.41, "HSE06": 12.78}], "agreement": {"margin": 0.1, "all methods": {"on_each_member's_sign": {"agree": 2, "disagree": 0}, "on_each_pair's_order": {"agree": 1, "disagree": 0}}, "r²SCAN+rVV10 against r²SCAN": {"on_each_member's_sign": {"agree": 2, "disagree": 0}, "on_each_pair's_order": {"agree": 1, "disagree": 0}, "mean_difference": 0.115, "mean_absolute_difference_as_percent_of_the_mean_size": 0.9, "mean_absolute_difference_in_changes_between_members_as_percent_of_their_mean_size": 2.2}, "PBEsol against r²SCAN": {"on_each_member's_sign": {"agree": 2, "disagree": 0}, "on_each_pair's_order": {"agree": 1, "disagree": 0}, "mean_difference": 0.07, "mean_absolute_difference_as_percent_of_the_mean_size": 0.6, "mean_absolute_difference_in_changes_between_members_as_percent_of_their_mean_size": 4.3}, "RPBE against r²SCAN": {"on_each_member's_sign": {"agree": 2, "disagree": 0}, "on_each_pair's_order": {"agree": 1, "disagree": 0}, "mean_difference": -1.0, "mean_absolute_difference_as_percent_of_the_mean_size": 8.2, "mean_absolute_difference_in_changes_between_members_as_percent_of_their_mean_size": 54.3}, "HSE06 against r²SCAN": {"on_each_member's_sign": {"agree": 2, "disagree": 0}, "on_each_pair's_order": {"agree": 1, "disagree": 0}, "mean_difference": 0.225, "mean_absolute_difference_as_percent_of_the_mean_size": 1.8, "mean_absolute_difference_in_changes_between_members_as_percent_of_their_mean_size": 6.5}}}]}